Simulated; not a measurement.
{"formula": "C4H5LiO6", "space_group": "P2_1", "property": "effective masses", "method": {"name": "r²SCAN+rVV10 without spin–orbit coupling or phonons, as the bare bands' conductivity masses, averaged over each edge's carriers at 300 K", "program": "The DFT code and BoltzTraP2 26.3.1"}, "notes": ["A carrier's mass is the harmonic mean over directions.", "The distance to the next band is the least at one k-point, among the states within 0.1 eV of the edge.", "Coordinates of k are in the reciprocal axes of the conventional cell.", "The remaining notes are on the crystal's structure and ground state.", "The gap in r²SCAN+rVV10 is typically 20 to 30% too narrow, by our tests."], "caution": "Some of these results are doubtful; see the notes after them.", "values": {"electron_mass_mₑ": 5.3, "electron_masses_by_direction_mₑ": {"at 6° from c": 2.0, "at 6° from the normal to the bc plane": 29, "along b": 30}, "electron_density_of_states_mass_mₑ": 11, "effective_density_of_conduction_states_at_300_K_per_cm3": 9.3e+20, "conduction_bottom_at": "zone-boundary point k = (0, 0.5, 0)", "distance_to_the_next_conduction_band_eV": 0.0, "hole_mass_mₑ": 7.9, "hole_masses_by_direction_mₑ": {"at 2° from [101]": 3.1, "at 20° from [10−1]": 26, "along b": 47}, "hole_density_of_states_mass_mₑ": 13, "effective_density_of_valence_states_at_300_K_per_cm3": 1.1e+21, "valence_top_at": "zone-boundary point k = (0, 0, 0.5)", "distance_to_the_next_valence_band_eV": 0.0}, "structure": {"cell": {"a": 5.027, "b": 8.22, "c": 7.407, "beta": 107.7}, "sites": [["Li", "2a", 0.0507, 0, 0.1601], ["H", "2a", 0.0974, 0.2969, 0.1384], ["H", "2a", 0.1414, 0.1765, 0.8701], ["H", "2a", 0.339, 0.7375, 0.6961], ["H", "2a", 0.3904, 0.3762, 0.6383], ["H", "2a", 0.4231, 0.031, 0.7412], ["C", "2a", 0.0151, 0.3651, 0.4764], ["C", "2a", 0.1737, 0.8143, 0.7177], ["C", "2a", 0.3021, 0.9704, 0.8224], ["C", "2a", 0.4992, 0.9221, 0.0161], ["O", "2a", 0.037, 0.7264, 0.8263], ["O", "2a", 0.0756, 0.065, 0.8373], ["O", "2a", 0.0852, 0.9346, 0.414], ["O", "2a", 0.2705, 0.3585, 0.9807], ["O", "2a", 0.2801, 0.3319, 0.5095], ["O", "2a", 0.4227, 0.9458, 0.1601]], "relaxed_in": "r²SCAN+rVV10", "starting_structure": "a measured one from the Crystallography Open Database"}, "ground_state": {"method": "r²SCAN+rVV10", "program": "dft", "energy_above_hull_meV_per_atom": 132, "magnetic_order": "none"}, "notes_on_the_results": {"notes": ["Two bands meet at the conduction bottom."], "on_the_method": {"known_error": "We have no test on bands as narrow as its electrons' and holes', whose masses depend strongly on the functional, and whose real carriers often hop as small polarons."}}, "run_times": {"this_property": ["r²SCAN+rVV10 single point with band energies, 6 runs (32 atoms, 36 k-points): from 6 s (bands at 1 k-point) to 32 s (bands at 292 k-points) on 16 vCPUs (AMD EPYC), summing to 2.2 min.", "BoltzTraP2, band interpolation and Boltzmann transport (32 atoms, 6 bands, 368 irreducible k-points): 4 s on 4 vCPUs (Intel Xeon).", "Together these used 35 vCPU-minutes."]}}